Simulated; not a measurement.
{"formula": "CaYPt", "space_group": "Pnma", "property": "electric field gradients and quadrupole couplings", "method": {"name": "r²SCAN", "program": "dft", "known_error": "These runs use's own PAW data, which differ from the ground state's."}, "notes": ["The gradients are for atoms at rest. Vzz is the tensor's principal value of largest size. A coupling is the size of eQVzz/h, for the isotope's tabulated quadrupole moment Q (Stone, IAEA, INDC(NDS)-0833, 2021).", "Spin–orbit coupling is left out, which can move the gradients at and beside Pt. In our tests it moved some heavy elements' by next to nothing, and Bi's in Bi₂Se₃ by over half.", "We haven't compared a gradient at Pt with measurement, so the known error doesn't cover it."], "caution": "Some of these results are doubtful; see the notes after them.", "values": {"sites": {"Ca": {"Vzz_1e21_V_per_m2": -0.56, "asymmetry": 0.02, "isotope": "43Ca", "quadrupole_coupling_size_MHz": 0.554, "highest_NQR_line_MHz": 0.119}, "Y": {"Vzz_1e21_V_per_m2": 2.12, "asymmetry": 0.83}, "Pt": {"Vzz_1e21_V_per_m2": -11.1, "asymmetry": 0.81, "Vzz_axis": "at 62° to its shortest bond (to Y)"}}}, "structure": {"cell": {"a": 7.736, "b": 4.564, "c": 8.857}, "sites": [["Ca", "4c", 0.0215, 0.25, 0.1678], ["Y", "4c", 0.1479, 0.25, 0.5736], ["Pt", "4c", 0.2751, 0.25, 0.8913]], "relaxed_in": "r²SCAN", "starting_structure": "a calculated one from the Open Quantum Materials Database"}, "ground_state": {"method": "r²SCAN", "program": "dft", "energy_above_hull_meV_per_atom": 10, "magnetic_order": "none"}, "notes_on_the_results": {"notes": ["By Löwdin's projections in the DFT code, Pt's d orbitals hold 9.08 electrons, and dxy + dx²−y² − (dxz + dyz)/2 − dz² is −0.02, with z along the axis of Vzz. These counts move charge from anions to cations, so they compare only between sites with like neighbours, and to about 0.03 electron. A positive imbalance makes Vzz more positive, but uneven p orbitals, which aren't counted, often outweigh it.", "The gradient at Pt is what is left of large parts that cancel.", "At Ca and Y, a coarser mesh of k-points may change the gradient by up to a quarter, or by 0.04 × 10²¹ V/m² where it is small.", "Where the asymmetry is near 1, Vzz's sign and axis say little."]}, "run_times": {"this_property": ["r²SCAN single point with electric field gradients (12 atoms, 588 k-points): 44 s on 4 vCPUs (Intel Xeon).", "r²SCAN single point with electric field gradients on a coarser k-mesh as a check (12 atoms, 320 k-points): 54 s on 4 vCPUs (Intel Xeon).", "r²SCAN single point (12 atoms, 320 k-points): 20 s on 16 vCPUs (AMD EPYC).", "Together these used 12 vCPU-minutes."]}}